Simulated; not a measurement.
{"defect": "a vacancy of O", "passivant": "H", "place": "4.8 Å into the amorphous Al₂O₃ from interface 1, the Ga face, (0001), of Al₀.₂₅Ga₀.₇₅N under Al₂O₃", "stack": "Al₂O₃ on Al₀.₂₅Ga₀.₇₅N(0001)", "series": ["the passivants of one O vacancy (at O207, a vacancy of O) in a stack of Al₂O₃ on Al₀.₂₅Ga₀.₇₅N(0001), by the passivant", "H at the O vacancy of amorphous Al₂O₃ in a stack of Al₂O₃ on Al₀.₂₅Ga₀.₇₅N(0001), by its depth at interface 1, the Ga face, (0001), of Al₀.₂₅Ga₀.₇₅N under Al₂O₃", "H, at the vacancy that O207 leaves in a stack of Al₂O₃ on Al₀.₂₅Ga₀.₇₅N(0001), and in stacks of the same bonding, by the channel's share of Al"], "model": "The clean cell has 285 atoms and is 11.5 × 11.5 Å in the plane. It repeats 13 Å of Al₀.₂₅Ga₀.₇₅N and 11 Å of amorphous Al₂O₃, with no vacuum. The cell is a periodic stack of 13 Å of Al₀.₂₅Ga₀.₇₅N(0001), at GaN's r²SCAN lattice in the plane, and 11 Å of amorphous Al₂O₃, of about 3.2 g/cm³. The alloy's Al atoms lie at random, while its band edges are those of an ordered crystal. The channel's two faces have 12 N–Al, 10 Ga–O, 4 Al–O, 3 N–H and 1 Ga–H bonds. The film has just enough oxygen to close every shell. The learned potentials NEP89 and PET-MAD melted the film and cooled it over about 110 ps, with restraints that kept the faces' chosen bonds, the layers and a small dipole, and hindered its crystallising. It was chosen from several such quenches for a clean gap and a weak field in the channel, in r²SCAN, as Al₂O₃ on GaN(0001), whose elements were then changed. r²SCAN made and undid 24 defects in it, to let it settle, and relaxed its atoms and its period. A real interface has many local structures, and this is only one model. The disorder of so small a cell leaves a built-in field of about 0.6 V/nm in the film, in HSE06, which shifts its levels with depth. The Al₂O₃ has partly ordered, following the crystal, with its O in five planes, so it is no true glass, though its band edges are taken as the glass's.", "method": "Plane-wave PAW DFT in our DFT code, with waves that fade out about a cutoff of 510 eV and end at 561, the one k-point (¼, ¼, ¼) and 0.01 eV of Gaussian smearing. The meta-GGA r²SCAN and the screened hybrid HSE06 each relaxed all the atoms, at a fixed lattice. The learned potential PET-MAD, which knows no charge, relaxed 100 starts of the bare defect and 94 with the passivant, and proposed their forms. Rough neutral single points, and then the relaxed states' orbitals, suggested which charges could be stable with the Fermi level between about -0.6 and 4.8 eV on HSE06's scale below. No charge past ±4 was tried, nor past ±2 in a cell that differs from the clean one only by an O atom or an added H. r²SCAN relaxed the likeliest forms, and any that were built by rule, with the charge +2, +1 or 0 when bare and +3, +2, +1 or 0 with the passivant. In each charge that the bare defect or the passivated one held, it also relaxed any new form among the lowest two that another learned potential found from those forms and 32 or more distortions. For the bare and the passivated defect that search had two rounds, whose starts and forms are counted together, repeats included. The second had more and other distortions, and handed up to twice as many forms to r²SCAN. Since the first binding energies suggested that the two cells had settled differently, each was then also started from the other's stable states, with the passivant taken out or put in as ions. HSE06 relaxed the lowest of them, and further starts. Each charge's lowest state was then solved again with a free spin and a search for lower electronic states. A charge counts only if it stays at the defect, and its periodic images are removed by this study's own solution of Komsa and Pasquarello's model for layered dielectrics. The single points are only of the charges that HSE06 holds. So small a cell can't show a shallow level. A layer's band edges are calculated apart, in the same functional on a k-mesh, and lined up by the potential at its inner atoms. They are the bulk material's, and lack a thin layer's confinement, though a monolayer's are those of the lone sheet. A crystal's have r²SCAN's shift from spin–orbit coupling, which nothing else has, and a glass's lie in the tails of its bands. No energy has vibrations or temperature.", "known_errors": "Against 10 measured activation energies of H₂'s reaction with dangling bonds and of the H's loss, with zero-point terms, HSE06 was 0.35 eV off on average (16% of their size). That missed our marks, but beat predicting no change between like cases. The others' mean misses were: HISS 0.36 eV (17%), r²SCAN 0.39 eV (18%). At the Si and Ge of a channel, its barriers counted from H₂ in the gas were on average 0.33 eV too low (21%), and its energies to free an H atom 0.48 eV too high (18%). Some of the measured barriers count from H₂ dissolved in the oxide, which could move that first error by 0.1 eV (6%) either way. Those are all in Si, SiGe, SiC or SiO₂, and no other material's, passivant's or step's energy was checked. r²SCAN's anharmonic X–H stretches were on average 2.6% from 12 measured ones, some of them on free surfaces. That failed our check, as it did no better between like cases than predicting no change. Against 10 measured levels of dangling bonds at Si and SiC under SiO₂, HSE06 was 0.58 eV off on average (28% of the gap). That failed our check, as it did no better between like cases than predicting no change. On Si its +1/0 levels were on average 0.31 eV too low (28%), and its 0/−1 levels 0.13 eV too high (12%). On SiC those of a C adatom over a second-layer C, which may not be the measured centre, were 2.01 eV too high (62%). On the hollow site, which was tried afterwards, its +1/0 level was 0.43 eV too low (13%), and its 0/−1 level 0.92 eV too high (28%). Against 46 measured levels of main-group defects in bulk crystals, placed in the middle of such stacks' channels, HSE06 gave a value for 43, and was 0.13 eV off on average (7% of the gap). That missed our marks, but beat predicting no change between like cases. Against 24 measured levels of transition metals placed likewise, HSE06 was 0.18 eV off on average (13% of the gap). That passed our check. Against 9 measured levels in insulators, which are less surely assigned, HSE06 gave a value for 7, and was 0.54 eV off on average (8% of the insulator's calculated gap), mostly too low. That missed our marks, but beat predicting no change between like cases. Against 36 measured valence offsets at insulators, HSE06 was 0.73 eV off on average (36% of their size), mostly too low. That missed our marks, but beat predicting no change between like cases. HSE06's isotropic hyperfine couplings were a median of 22% from 9 measured ones. That missed our marks, but beat predicting no change between like cases. This stack's HSE06 barrier for holes from Al₀.₂₅Ga₀.₇₅N into amorphous Al₂O₃, at its (0001) face, is 0.77 eV (77%) under the median of 2 laboratories' measurements. This stack's HSE06 barrier for electrons from Al₀.₂₅Ga₀.₇₅N into amorphous Al₂O₃, at its (0001) face, is 0.64 eV (30%) under one laboratory's measurement. A 4×4 k-mesh moved r²SCAN's formation energies of seven defects by up to 0.03 eV (about 1%) in a stack on Si that is 12 Å wide, and a Si vacancy's by 0.18 eV (about 5%) in one of 11 Å. The search for forms had one round unless the method says two, and it can miss a lower one, above all in a glass. After one round, a harder search put some charge over 0.1 eV lower in r²SCAN in 18 of 70 random defects, by 0.55 eV on average (19% of those formation energies) and up to 1.3. After two, a third round did so in 8 of 50 others, by 0.47 eV on average (23% of those formation energies) and up to 1.0. A state with fewer than two unpaired electrons had our DFT code's light search for lower electronic states, and its standard one lowered none of 180 such states. In 139 defects, VASP's r²SCAN levels on the same structures differed by 0.02 eV on average (0.8% of the first layer's HSE06 gap). In 73 cases drawn at random, a wider search from another seed found a passivated form over 0.1 eV lower in r²SCAN for 21, by up to 3.44 eV (74% of its binding energy). In 69 cases, VASP's r²SCAN binding energy on the same structures differed by 0.03 eV on average (0.5%).", "notes": ["In HSE06's charge +3 the passivant has left the vacancy's neighbours, and bonds only to O217. The vacancy has itself moved or spread, so that charge's energies and levels include a rearrangement.", "In HSE06's charge +2 the passivant has left the vacancy's neighbours, and bonds only to O217. The vacancy has itself moved or spread, so that charge's energies and levels include a rearrangement.", "This site's other passivants may count from the higher form, so their energies needn't compare with these.", "The lone interstitial: In HSE06's charge +1 it brings the new bonds Al173–O243 and O263–H286. In HSE06's charge −1 it brings the new bonds Al173–O243, Al192–O263 and Al252–H286.", "Where a charge has rebonded, that goes into its binding and reaction energies too.", "Bare: In HSE06's charge +2 the form given has rebonded, so that the defect left the site at which it was made, or spread into the glass. A level to a charge that stayed includes that rearrangement, which needn't be undone when the carrier returns.", "Bare: In r²SCAN charge +2 lies 1.03 eV lower, by its relaxation alone, once the defect has moved in another way, which isn't counted here.", "Bare: No vacancy was annealed. An ionic glass can close up around an ionised one, so charge +2 may reach lower forms, which would raise its levels. In two bulk cells of amorphous IGZO, anneals gained 0.5 to 0.9 eV, though much of that may have been the glass's own ageing.", "Bare: The defect may have further levels in its own layer's wider gap, since a charge whose orbital lies in the bands of Al₀.₂₅Ga₀.₇₅N can't be kept on it here.", "Bare: At a level outside the gap of Al₀.₂₅Ga₀.₇₅N, one of the two charges would in time give its carrier to those bands. It stays at the defect here, since this thin cell's gap is wider or its own atoms hold it.", "With the passivant: In r²SCAN charge +3 lies 0.50 eV lower, by its relaxation alone, once the defect has moved to a site nearby, which isn't counted here.", "With the passivant: In HSE06 these atoms have left their sites in the clean stack, by up to 1.9 Å: in charge +3 and +2, O217. The energies and levels of such a charge include that rearrangement.", "With the passivant: The defect may have further levels in its own layer's wider gap, since a charge whose orbital lies in the bands of Al₀.₂₅Ga₀.₇₅N can't be kept on it here."], "conventions": "Edges, levels and orbitals count from each functional's own valence edge of Al₀.₂₅Ga₀.₇₅N, where that layer comes nearest to the bare defect, though a lone interstitial inside that layer counts from the edge at its own place. A built-in field makes that edge vary with depth, which moves any energy that changes the charge. A binding energy is what it takes to remove the passivant, and a reaction energy is negative where passivation gives energy off. An energy at an edge or at mid-gap has the Fermi level there in Al₀.₂₅Ga₀.₇₅N, and each defect in its lowest held charge. Atoms keep their numbers in the clean stack, added ones follow those, and z runs across the layers. Each near atom is at its periodic image nearest the defect, so a bond may cross the cell's edge. An IAO charge is an atom's charge in our DFT code's intrinsic atomic orbitals.", "band_edges_eV": {"HSE06": {"Al₀.₂₅Ga₀.₇₅N": {"valence": 0.0, "conduction": 3.71}, "amorphous Al₂O₃": {"valence": -0.61, "conduction": 4.83}}, "HISS": {"Al₀.₂₅Ga₀.₇₅N": {"valence": 0.0, "conduction": 4.6}, "amorphous Al₂O₃": {"valence": -0.82, "conduction": 5.69}}, "TASK": {"Al₀.₂₅Ga₀.₇₅N": {"valence": 0.0, "conduction": 3.67}, "amorphous Al₂O₃": {"valence": -0.45, "conduction": 5.66}}, "r²SCAN": {"Al₀.₂₅Ga₀.₇₅N": {"valence": 0.0, "conduction": 2.89}, "amorphous Al₂O₃": {"valence": -0.33, "conduction": 4.04}}, "G₀W₀ from HSE06, in the bulk crystal, on HSE06's scale, with no like correction to the defect's levels": {"known_error": "G₀W₀'s edges aren't shown to be better than the hybrids'. It has no vertex terms or vibrations, its gap of Si is 1.41 eV, or 26% over the 1.12 measured at room temperature, and a start from r²SCAN made seven crystals' gaps 6 to 15% narrower.", "Al₀.₂₅Ga₀.₇₅N": {"valence": -0.83, "conduction": 3.65}}}, "binding_energy_eV": {"against a free H atom": {"with both in charge +1": {"HSE06": 3.48, "HISS": 3.61, "r²SCAN": 3.55}, "at the valence edge": {"HSE06": 3.85, "HISS": 4.26, "r²SCAN": 3.24}, "at mid-gap": {"HSE06": 1.99, "HISS": 1.96, "r²SCAN": 1.84}, "at the conduction edge": {"HSE06": 2.27, "HISS": 2.13, "r²SCAN": 2.71}}, "against interstitial H, as found at one place 4.8 Å into the amorphous Al₂O₃": {"at the valence edge, where HSE06 gives that the charge +1": {"HSE06": -1.12, "r²SCAN": -1.13}, "at mid-gap, where HSE06 gives that the charge +1": {"HSE06": -1.12, "r²SCAN": -1.08}, "at the conduction edge, where HSE06 gives that the charge −1": {"HSE06": 0.12, "r²SCAN": 0.72}}}, "reaction_energy_at_mid-gap_eV": {"exchanging atoms with H₂ molecules": {"HSE06": 0.27, "HISS": 0.3, "r²SCAN": 0.5}}, "effect on the gap of Al₀.₂₅Ga₀.₇₅N": {"bare, it has a deep level in the gap, with a charge that has rebonded; with the passivant, it has a deep level in the gap, but in charge +3 the passivant has left the vacancy": ["HSE06", "HISS", "TASK", "r²SCAN"]}, "lowest_held_charges_as_the_Fermi_level_rises_through_that_gap": {"bare": {"HSE06": ["+2", "0"], "HISS": ["+2", "0"], "TASK": ["+2", "0"], "r²SCAN": ["+2", "0"]}, "passivated": {"HSE06": ["+3", "+1"], "HISS": ["+3", "+1"], "TASK": ["+3", "+1"], "r²SCAN": ["+3", "+1"]}}, "charge_transition_levels_eV": {"bare": {"+2/+1, which are never the lowest together in HSE06": {"HSE06": 3.86, "HISS": 4.39, "TASK": 3.55, "r²SCAN": 3.16}, "+2/0": {"HSE06": 3.18, "HISS": 3.76, "TASK": 2.92, "r²SCAN": 2.6}, "+1/0, which are never the lowest together in HSE06": {"HSE06": 2.51, "HISS": 3.12, "TASK": 2.29, "r²SCAN": 2.05}}, "passivated": {"+3/+2, which are never the lowest together in HSE06": {"HSE06": 3.39, "HISS": 3.93, "TASK": 3.1, "r²SCAN": 2.71}, "+3/+1": {"HSE06": 2.11, "HISS": 2.52, "TASK": 1.46, "r²SCAN": 1.43}, "+2/+1, which are never the lowest together in HSE06": {"HSE06": 0.84, "HISS": 1.12, "TASK": -0.19, "r²SCAN": 0.15}}}, "agreement_of_the_functionals": {"spread_of_the_binding_energy_at_mid-gap": "0.15 eV, or 8% of HSE06's binding energy", "all_give_the_reaction_with_the_elements_one_sign": true}, "bare_at_mid-gap_in_HSE06": [{"charge": "+2", "net_spin_moment_mu_B": 0, "atoms": [{"atom": "Al174", "bonds_angstrom": {"O217": 1.697, "O169": 1.782, "O206": 1.795, "O177": 1.923}, "bond_angles_degrees": [84.7, 100.7, 107.0, 111.8, 112.0, 137.0], "iao_charge": 1.36, "iao_charge_in_the_clean_stack": 1.33}, {"atom": "Al218", "bonds_angstrom": {"O278": 1.754, "O274": 1.767, "O175": 1.797, "O256": 1.871}, "bond_angles_degrees": [100.2, 104.8, 106.9, 107.5, 118.1, 120.0], "iao_charge": 1.35, "iao_charge_in_the_clean_stack": 1.36}, {"atom": "Al178", "bonds_angstrom": {"O217": 1.723, "O197": 1.766, "O170": 1.82, "O281": 1.826}, "bond_angles_degrees": [94.3, 95.7, 100.6, 113.2, 118.9, 134.9], "iao_charge": 1.36, "iao_charge_in_the_clean_stack": 1.37}, {"atom": "O177", "bonds_angstrom": {"Al214": 1.789, "Al255": 1.917, "Al174": 1.923}, "bond_angles_degrees": [90.7, 123.2, 144.4], "iao_charge": -0.88, "iao_charge_in_the_clean_stack": -0.92}, {"atom": "Al200", "bonds_angstrom": {"O162": 1.796, "O157": 1.838, "O161": 1.854, "O278": 1.869, "O232": 1.92}, "iao_charge": 1.31, "iao_charge_in_the_clean_stack": 1.29}, {"atom": "Al196", "bonds_angstrom": {"O181": 1.746, "O153": 1.795, "O152": 1.8, "O163": 1.837}, "bond_angles_degrees": [101.5, 103.8, 106.1, 114.4, 114.7, 115.8], "iao_charge": 1.36, "iao_charge_in_the_clean_stack": 1.34}, {"atom": "O234", "bonds_angstrom": {"Al276": 1.724, "Al209": 1.792, "Al189": 1.841}, "bond_angles_degrees": [86.8, 125.1, 140.6], "iao_charge": -0.91, "iao_charge_in_the_clean_stack": -0.89}, {"atom": "Al209", "bonds_angstrom": {"O239": 1.778, "O234": 1.792, "O181": 1.83, "O233": 1.898, "O261": 1.927}, "iao_charge": 1.34, "iao_charge_in_the_clean_stack": 1.32}], "distances_across_the_defect_angstrom": {"Al174–Al178": 3.34, "Al174–Al218": 3.67, "Al218–Al178": 4.2}, "new_bonds_angstrom": {"Al174–O177": 1.92, "Al178–O217": 1.72, "Al204–O267": 2.21, "Al209–O261": 1.93, "Al218–O256": 1.87}, "broken_bonds_angstrom": {"O177–Al200": 2.69, "Al196–O234": 3.0, "Al209–O217": 4.32, "O256–Al271": 2.72}, "largest_move_of_a_host_atom_angstrom": {"within 5 Å": 2.14, "beyond": 0.36}, "included_correction_for_periodic_images_eV": 0.4}], "passivated_in_HSE06": [{"charge": "+3", "net_spin_moment_mu_B": 0, "atoms": [{"atom": "H286", "bonds_angstrom": {"O217": 0.996}, "iao_charge": 0.38}, {"atom": "O177", "bonds_angstrom": {"Al214": 1.801, "Al174": 1.846, "Al255": 1.928}, "bond_angles_degrees": [90.6, 122.0, 145.8], "iao_charge": -0.88, "iao_charge_in_the_clean_stack": -0.92}, {"atom": "Al200", "bonds_angstrom": {"O162": 1.789, "O157": 1.833, "O161": 1.851, "O278": 1.881, "O232": 1.923}, "iao_charge": 1.31, "iao_charge_in_the_clean_stack": 1.29}, {"atom": "Al196", "bonds_angstrom": {"O181": 1.748, "O153": 1.795, "O152": 1.797, "O163": 1.833}, "bond_angles_degrees": [101.8, 104.0, 106.2, 114.0, 114.3, 116.2], "iao_charge": 1.36, "iao_charge_in_the_clean_stack": 1.34}, {"atom": "O234", "bonds_angstrom": {"Al276": 1.729, "Al209": 1.795, "Al189": 1.848}, "bond_angles_degrees": [86.6, 123.8, 140.6], "iao_charge": -0.91, "iao_charge_in_the_clean_stack": -0.89}, {"atom": "Al209", "bonds_angstrom": {"O239": 1.778, "O234": 1.795, "O181": 1.829, "O261": 1.916, "O233": 1.916}, "iao_charge": 1.34, "iao_charge_in_the_clean_stack": 1.32}, {"atom": "O217", "bonds_angstrom": {"H286": 0.996, "Al174": 1.808, "Al178": 1.858}, "bond_angles_degrees": [101.3, 106.8, 151.9], "iao_charge": -0.78, "iao_charge_in_the_clean_stack": -0.96}, {"atom": "O256", "bonds_angstrom": {"Al204": 1.814, "Al247": 1.831, "Al218": 1.858}, "bond_angles_degrees": [106.2, 109.3, 140.0], "iao_charge": -0.88, "iao_charge_in_the_clean_stack": -0.9}], "new_bonds_angstrom": {"Al174–O177": 1.85, "Al178–O217": 1.86, "Al204–O267": 2.19, "Al209–O261": 1.92, "O217–H286": 1.0, "Al218–O256": 1.86}, "broken_bonds_angstrom": {"O177–Al200": 2.66, "Al196–O234": 3.02, "Al209–O217": 4.08, "O256–Al271": 2.72}, "largest_move_of_a_host_atom_angstrom": {"within 5 Å": 1.89, "beyond": 0.78}, "included_correction_for_periodic_images_eV": 0.93, "near_atoms_angstrom": {"O217": [-1.08, -0.41, 0.01], "Al174": [0.18, -1.48, -0.71], "H286": [-1.34, -0.92, 0.82], "O175": [2.23, -0.02, 0.42], "Al178": [-2.14, 1.12, -0.01], "O278": [1.32, 1.36, -1.86], "Al218": [2.11, 1.63, -0.32], "O215": [0.67, 0.78, 2.51], "O281": [-1.46, 1.79, 1.51], "O177": [1.82, -1.54, -1.55], "O169": [0.2, -2.85, 0.4], "O206": [-0.55, -1.79, -2.28], "Al241": [1.99, -0.35, 2.19], "Al273": [-1.1, 0.43, 2.78], "O274": [1.13, 2.81, 0.57], "O205": [-1.43, -1.41, 2.4], "O197": [-2.32, 1.63, -1.65], "Al255": [3.43, -0.91, -0.69], "Al214": [1.03, -1.94, -3.11], "Al200": [2.33, 0.49, -3.2], "Al276": [-2.2, -1.59, -2.96], "O157": [0.94, -0.42, -3.98], "O232": [3.8, 0.43, -1.96], "O234": [-3.31, -2.17, -1.76], "O256": [3.8, 2.4, -0.17], "Al209": [-3.57, -3.57, -0.67], "O162": [2.28, 2.05, -4.07], "O233": [-4.7, -2.29, 0.2], "Al204": [5.03, 1.29, -0.92], "Al247": [3.67, 3.67, 1.15], "O161": [3.5, -0.68, -4.02], "O153": [-2.09, -3.05, -3.98], "O181": [-2.37, -4.68, -1.5], "O239": [-3.21, -4.58, 0.74], "Al189": [-5.14, -2.12, -1.96], "Al196": [-2.44, -4.65, -3.25], "O261": [-5.15, -3.95, -1.69], "O152": [-1.04, -5.63, -3.82], "O163": [-4.08, -5.1, -3.94]}}, {"charge": "+2", "net_spin_moment_mu_B": 1, "atoms": [{"atom": "H286", "bonds_angstrom": {"O217": 0.982}, "iao_charge": 0.38}, {"atom": "Al218", "bonds_angstrom": {"O278": 1.735, "O274": 1.761, "O175": 1.798, "Al174": 2.807}, "bond_angles_degrees": [74.0, 88.5, 108.6, 114.6, 118.0, 149.4], "iao_charge": 1.11, "iao_charge_in_the_clean_stack": 1.36}, {"atom": "O177", "bonds_angstrom": {"Al214": 1.787, "Al255": 1.937, "Al174": 1.974}, "bond_angles_degrees": [89.9, 123.4, 145.6], "iao_charge": -0.88, "iao_charge_in_the_clean_stack": -0.92}, {"atom": "Al200", "bonds_angstrom": {"O162": 1.795, "O157": 1.846, "O161": 1.857, "O278": 1.867, "O232": 1.918}, "iao_charge": 1.31, "iao_charge_in_the_clean_stack": 1.29}, {"atom": "Al196", "bonds_angstrom": {"O181": 1.75, "O153": 1.799, "O152": 1.808, "O163": 1.831}, "bond_angles_degrees": [100.1, 104.5, 105.5, 113.6, 116.3, 116.5], "iao_charge": 1.36, "iao_charge_in_the_clean_stack": 1.34}, {"atom": "O234", "bonds_angstrom": {"Al276": 1.725, "Al209": 1.784, "Al189": 1.833}, "bond_angles_degrees": [87.2, 125.8, 143.2], "iao_charge": -0.92, "iao_charge_in_the_clean_stack": -0.89}, {"atom": "Al209", "bonds_angstrom": {"O239": 1.782, "O234": 1.784, "O181": 1.836, "O233": 1.917, "O261": 1.92}, "iao_charge": 1.34, "iao_charge_in_the_clean_stack": 1.32}, {"atom": "O217", "bonds_angstrom": {"H286": 0.982, "Al178": 1.837, "Al174": 1.89}, "bond_angles_degrees": [103.5, 111.6, 133.1], "iao_charge": -0.78, "iao_charge_in_the_clean_stack": -0.96}], "new_bonds_angstrom": {"Al174–O177": 1.97, "Al174–Al218": 2.81, "Al178–O217": 1.84, "Al209–O261": 1.92, "O217–H286": 0.98}, "broken_bonds_angstrom": {"O177–Al200": 2.59, "Al196–O234": 2.9, "Al209–O217": 3.6}, "largest_move_of_a_host_atom_angstrom": {"within 5 Å": 1.41, "beyond": 0.32}, "hirshfeld_spins": {"Al218": 0.32, "Al174": 0.23, "O217": 0.09, "O175": 0.07}, "hyperfine_couplings_MHz": [{"atom": "Al218", "isotope": "Al-27", "isotropic": 508.2, "principal_values": [479.0, 480.1, 565.5]}, {"atom": "Al174", "isotope": "Al-27", "isotropic": 321.9, "principal_values": [301.4, 302.5, 361.7]}, {"atom": "O217", "isotope": "O-17", "isotropic": -99.2, "principal_values": [-125.9, -86.1, -85.7]}, {"atom": "O175", "isotope": "O-17", "isotropic": -61.0, "principal_values": [-85.1, -49.0, -48.8]}], "localised_orbitals": [{"eV": 0.97, "spin": "up", "filling": 1.0, "share_on_the_near_atoms": 0.39, "largest_shares": {"Al218": 0.31, "Al174": 0.2, "O217": 0.11, "O175": 0.09}}], "included_correction_for_periodic_images_eV": 0.43}, {"charge": "+1", "net_spin_moment_mu_B": 0, "atoms": [{"atom": "H286", "bonds_angstrom": {"Al218": 1.627, "Al174": 1.674}, "bond_angles_degrees": [149.6], "iao_charge": -0.29}, {"atom": "Al196", "bonds_angstrom": {"O181": 1.755, "O153": 1.811, "O152": 1.819, "O163": 1.842}, "bond_angles_degrees": [98.0, 104.7, 106.9, 113.8, 114.2, 118.5], "iao_charge": 1.36, "iao_charge_in_the_clean_stack": 1.34}, {"atom": "O234", "bonds_angstrom": {"Al276": 1.728, "Al209": 1.787, "Al189": 1.823}, "bond_angles_degrees": [87.4, 127.2, 145.3], "iao_charge": -0.91, "iao_charge_in_the_clean_stack": -0.89}, {"atom": "Al209", "bonds_angstrom": {"O239": 1.787, "O234": 1.787, "O181": 1.846, "O233": 1.884, "O261": 1.925}, "iao_charge": 1.33, "iao_charge_in_the_clean_stack": 1.32}, {"atom": "O217", "bonds_angstrom": {"Al174": 1.712, "Al178": 1.749}, "bond_angles_degrees": [123.9], "iao_charge": -0.94, "iao_charge_in_the_clean_stack": -0.96}], "new_bonds_angstrom": {"Al174–H286": 1.67, "Al178–O217": 1.75, "Al209–O261": 1.92, "Al218–H286": 1.63}, "broken_bonds_angstrom": {"Al196–O234": 2.69, "Al209–O217": 3.27}, "largest_move_of_a_host_atom_angstrom": {"within 5 Å": 1.15, "beyond": 0.62}, "included_correction_for_periodic_images_eV": 0.11}], "hydrogen's_vibrations_in_r²SCAN": {"charge": "+3", "stretches_with_only_that_bond's_atoms_moving_per_cm": [{"bond": "O217–H286", "length_angstrom": 1.0, "with_H": {"harmonic": 3034, "anharmonic_fundamental": 2654}, "with_D": {"harmonic": 2209, "anharmonic_fundamental": 2012}}], "harmonic_modes_of_its_H_with_all_other_atoms_held_per_cm": [837, 1318, 2941], "their_zero_point_energy_eV": {"H": 0.316, "D": 0.223}}, "higher_forms_with_the_passivant": {"charge +3": {"r²SCAN": [{"eV_higher": 0.26, "net_spin_moment_mu_B": 0, "new_bonds_angstrom": {"Al173–O243": 2.21, "Al174–O181": 1.93, "Al174–O238": 1.9, "Al178–O263": 1.89, "O180–Al283": 2.22, "O217–H286": 0.98, "Al218–O256": 1.87}, "broken_bonds_angstrom": {"Al173–O263": 3.47, "Al226–O260": 2.59, "Al231–O284": 2.91, "O238–Al279": 2.61, "O256–Al271": 2.73}}, {"eV_higher": 1.68, "net_spin_moment_mu_B": 0, "new_bonds_angstrom": {"Al173–O243": 2.28, "Al174–O181": 1.98, "Al174–O238": 2.05, "Al178–O263": 1.89, "O180–Al283": 2.14, "O181–Al213": 2.19, "Al218–O256": 1.82, "O278–H286": 0.97}, "broken_bonds_angstrom": {"Al173–O263": 3.44, "O181–Al209": 2.6, "Al226–O260": 2.69, "Al231–O284": 2.85, "O256–Al271": 2.66}}, {"eV_higher": 2.15, "net_spin_moment_mu_B": 0, "new_bonds_angstrom": {"Al174–O205": 1.78, "Al178–O263": 1.9, "Al195–O217": 2.07, "O206–H286": 0.98, "Al214–O238": 1.93, "Al218–O256": 1.87, "Al224–O265": 2.02}, "broken_bonds_angstrom": {"Al173–O263": 3.31, "Al188–O221": 2.49, "Al195–O205": 2.97, "Al196–O234": 2.53, "Al202–O265": 2.71, "O206–Al214": 2.9, "Al220–O282": 2.76, "O238–Al279": 2.57, "O256–Al271": 2.78}}, {"eV_higher": 2.19, "net_spin_moment_mu_B": 0, "new_bonds_angstrom": {"Al173–O243": 2.18, "Al178–O263": 1.86, "Al218–O256": 1.86, "O281–H286": 1.0}, "broken_bonds_angstrom": {"Al173–O263": 3.5, "Al188–O221": 2.4, "O256–Al271": 2.75}}]}, "charge +2": {"r²SCAN": [{"eV_higher": 0.4, "net_spin_moment_mu_B": 1, "new_bonds_angstrom": {"Al178–O217": 1.74, "Al209–O261": 1.93, "O215–Al218": 2.21, "O278–H286": 0.98}, "broken_bonds_angstrom": {"Al196–O234": 2.81, "Al209–O217": 3.45}}, {"eV_higher": 0.49, "net_spin_moment_mu_B": 1, "new_bonds_angstrom": {"Al174–Al218": 2.8, "Al178–O217": 1.77, "Al209–O261": 1.9, "O217–Al273": 2.18, "O281–H286": 1.01}, "broken_bonds_angstrom": {"Al196–O234": 2.99, "Al209–O217": 3.96, "Al253–O261": 2.41, "Al273–O281": 2.49}}, {"eV_higher": 0.61, "net_spin_moment_mu_B": 1, "new_bonds_angstrom": {"Al174–Al218": 2.82, "Al178–O217": 1.73, "Al209–O261": 1.92, "O274–H286": 1.02}, "broken_bonds_angstrom": {"Al194–O274": 2.36, "Al196–O234": 2.86, "Al209–O217": 3.55, "Al253–O261": 2.3}}, {"eV_higher": 0.68, "net_spin_moment_mu_B": 1, "new_bonds_angstrom": {"Al174–O177": 1.93, "Al178–O217": 1.81, "Al209–O261": 1.92, "O217–H286": 1.34, "Al218–H286": 1.74}, "broken_bonds_angstrom": {"O177–Al200": 2.69, "Al196–O234": 3.0, "Al209–O217": 3.89, "Al253–O261": 2.3}}, {"eV_higher": 0.73, "net_spin_moment_mu_B": 1, "new_bonds_angstrom": {"Al174–Al218": 2.63, "O177–Al218": 1.87, "Al178–O217": 1.74, "Al209–O261": 1.88, "O274–H286": 0.98}, "broken_bonds_angstrom": {"Al196–O234": 2.88, "Al209–O217": 3.51, "Al218–O274": 3.03, "Al253–O261": 2.36}}]}, "charge +1": {"HSE06": [{"eV_higher": 0.08, "net_spin_moment_mu_B": 0, "new_bonds_angstrom": {"Al173–O243": 2.24, "Al174–H286": 1.7, "Al178–O263": 1.87, "Al218–H286": 1.7}, "broken_bonds_angstrom": {"Al173–O263": 3.47}}], "r²SCAN": [{"eV_higher": 0.05, "net_spin_moment_mu_B": 0, "new_bonds_angstrom": {"Al173–O243": 2.26, "Al174–H286": 1.69, "Al178–O263": 1.88, "Al218–H286": 1.7}, "broken_bonds_angstrom": {"Al173–O263": 3.45}}, {"eV_higher": 0.75, "net_spin_moment_mu_B": 0, "new_bonds_angstrom": {"Al174–H286": 1.58, "Al178–O217": 1.77, "Al209–O261": 1.95, "Al218–O256": 1.9}, "broken_bonds_angstrom": {"Al196–O234": 2.55, "Al209–O217": 3.23, "O256–Al271": 2.73}}, {"eV_higher": 0.84, "net_spin_moment_mu_B": 0, "new_bonds_angstrom": {"Al174–H286": 1.75, "Al218–H286": 1.74}}, {"eV_higher": 0.88, "net_spin_moment_mu_B": 0, "new_bonds_angstrom": {"Al174–O181": 1.91, "Al178–H286": 1.76, "Al218–H286": 1.71}, "broken_bonds_angstrom": {"O181–Al209": 2.37, "Al196–O234": 2.5}}, {"eV_higher": 1.33, "net_spin_moment_mu_B": 0, "new_bonds_angstrom": {"Al174–Al218": 2.6, "Al178–O217": 1.83, "Al209–O261": 1.88, "O217–H286": 1.0}, "broken_bonds_angstrom": {"Al196–O234": 2.95, "Al209–O217": 3.24, "Al253–O261": 2.42}}, {"eV_higher": 1.84, "net_spin_moment_mu_B": 0, "new_bonds_angstrom": {"Al174–Al218": 2.67, "Al178–O217": 1.81, "Al209–O261": 1.99, "O217–Al276": 2.06, "O278–H286": 0.98}, "broken_bonds_angstrom": {"Al209–O217": 3.16}}, {"eV_higher": 2.01, "net_spin_moment_mu_B": 0, "new_bonds_angstrom": {"Al174–Al218": 2.63, "Al178–O217": 1.74, "Al209–O261": 1.97, "O281–H286": 1.04}, "broken_bonds_angstrom": {"Al196–O234": 2.66, "Al209–O217": 3.15}}]}}, "charges_tried_and_not_held_with_the_passivant": {"r²SCAN": {"0": "an electron lay in the stack's own empty states, wholly or in part"}}, "run_times": ["r²SCAN relaxation in our DFT code, 51 runs (284 to 286 atoms): 55 to 1,652 s each on 16 vCPUs (AMD EPYC, Intel Xeon, Intel Xeon 6975P-C).", "search of the defect's forms with the learned potential PET-MAD, 6 runs (284 to 286 atoms): 330 to 678 s each on 16 vCPUs (AMD EPYC, Intel Xeon).", "r²SCAN single point with a search for lower states in our DFT code, 6 runs (284 to 286 atoms): 111 to 367 s each on 16 vCPUs (AMD EPYC, Intel Xeon).", "r²SCAN rough single points on the proposed forms in our DFT code, 17 runs (284 to 286 atoms): 42 to 240 s each on 16 vCPUs (AMD EPYC, AMD EPYC 9755, Intel Xeon, Intel Xeon 6975P-C).", "relaxations with a learned potential, and not DFT, 18 runs (284 to 286 atoms): 9 to 25 s each on one shared H100.", "HSE06 relaxation in our DFT code, 4 runs (285 to 286 atoms): 322 to 441 s each on 16 vCPUs (AMD EPYC, Intel Xeon).", "HSE06 single point with a search for lower states in our DFT code, 4 runs (284 to 285 atoms): 33 to 40 s each on one H200.", "HSE06 relaxation in our DFT code, 5 runs (284 atoms): 13 to 25 s each on one H200.", "r²SCAN relaxation in our DFT code, 46 runs (284 to 286 atoms): 10 to 38 s each on one H100.", "r²SCAN single point with a search for lower states in our DFT code, 10 runs (284 to 286 atoms): 12 to 20 s each on one H100.", "HSE06 relaxation in our DFT code, 5 runs (284 to 285 atoms): 14 to 29 s each on one H100.", "HSE06 single point with a search for lower states in our DFT code, 4 runs (284 to 285 atoms): 35 to 50 s each on one H100.", "HISS single point with a search for lower states in our DFT code, 4 runs (284 to 285 atoms): 57 to 78 s each on one H100.", "HISS single point with a search for lower states in our DFT code, 3 runs (284 to 285 atoms): 53 to 67 s each on one H200.", "TASK single point with a search for lower states in our DFT code, 4 runs (284 to 285 atoms): 13 to 21 s each on one H100.", "TASK single point with a search for lower states in our DFT code, 3 runs (284 to 285 atoms): 141 to 222 s each on 16 vCPUs (AMD EPYC).", "r²SCAN displacements of hydrogen in our DFT code (285 atoms): 776 s on 16 vCPUs (Intel Xeon 6975P-C).", "HSE06 relaxation in our DFT code (286 atoms): 779 s on 32 vCPUs (Intel Xeon).", "HSE06 single point with a search for lower states in our DFT code, 3 runs (286 atoms): 722 to 866 s each on 32 vCPUs (AMD EPYC, Intel Xeon)."]}